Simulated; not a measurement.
{"property": "capture of carriers at a defect's level", "host": "β-Ga₂O₃", "formula": "Ga2O3", "space_group": "C2/m", "defect": "C on a site of O next to Zr on a site of Ga", "symbol": "C_O–Zr_Ga", "level": "(0/-1)", "series": ["Capture at the levels of C_O–Zr_Ga in β-Ga₂O₃", "Capture at the (0/-1) level of C_O in β-Ga₂O₃, alone and with a neighbouring defect", "Capture at the (0/-1) level of Zr_Ga in β-Ga₂O₃, alone and with a neighbouring defect"], "method": "Every value is calculated by DFT, and not measured, in our plane-wave PAW DFT code. Each is under its method's name: the screened hybrid HSE06; DD-r²SCAN, which is r²SCAN with a share of 1/ε∞ = 0.265 of unscreened exact exchange; the middle-range hybrid HISS; or plain r²SCAN, whose gap is too narrow. The cell has 170 sites, on r²SCAN's lattice, with one mean-value k-point and smooth cutoffs centred on 510 eV (HSE06 and HISS) and 540 eV (DD-r²SCAN and r²SCAN). Each charge's start came from a search of many sites, shapes and spins in r²SCAN and HSE06, on an earlier build. HSE06 relaxed those starts. To find two states that a downhill path joins, one charge's structure is then given the other charge and relaxed. Each method relaxed both states at those spins, and followed each along the line through the minima, with closed shells kept unpolarised. Lower electronic states were searched for at both minima's structures, and not at the other points. The points take a looser SCF tolerance than the default, which moved a test's energy by under 0.2 meV. Where the carrier leaves its orbital on the defect, the difference of the two curves is extended as a straight line. Levels have Kumagai and Oba's correction (Phys. Rev. B 89, 195205), and count from that method's own band edges. The ions beyond the cell are added, as a second vibration that a point charge displaces, to the relaxation energies, Huang–Rhys factors, light, barriers and cross-sections. Cross-sections follow Alkauskas, Yan and Van de Walle (Phys. Rev. B 90, 075202), on each method's anharmonic curves. All take HSE06's electron–phonon coupling with the bands within 26 meV of the edge, uncorrected for the cell's charge, and a point charge's Sommerfeld factor at HSE06's harmonic mean mass. That analysis is by our own code. There is no spin–orbit coupling, dispersion term, vibrational entropy or narrowing of the gap by vibrations.", "lab_check": {"result": "This kind missed most of the marks that were set before it was compared with measurements. Only its levels passed. The figures are HSE06's, mostly for Si, Ge and GaN, and no gate oxide or silicon nitride was checked.", "levels": "Passed in HSE06 and DD-r²SCAN, and missed in the other two. 55 of 57 were found, and missed by 0.13 eV on average (10% of the gap), and by up to 0.67. DD-r²SCAN's missed by 0.13, HISS's by 0.18 and r²SCAN's by 0.28. Differences within a host missed by 0.14 eV, which is 90% of their mean size, though those over 0.2 eV had the right sign in 93% of pairs. The only three in oxides (Ga₂O₃ and ZnO) were all about 0.4 eV too shallow (34 to 71% of their depth). HSE06's gaps of GaN and AlN are 8% too narrow, and the other hybrids' 5 to 16% too wide. Oxides' gaps may be further off.", "relaxation_energies": "Missed. 20 were too large by 0.17 eV on average (53% of the measured mean), as an offset and not a factor, and the other hybrids' were larger still. In GaN about 0.07 eV of that comes from how the measured ones are defined. Changes within a host were good to 28%, and those over 0.1 eV had the right sign in 96% of pairs. Ten phonon energies were 37% too low, largely as they leave out the ions beyond the cell.", "light": "Missed. All 16 energies were too low, by 0.45 eV on average (17%; DD-r²SCAN's missed by 12% and HISS's by 11%) and by up to 1.3 in ZnO, though changes over 0.2 eV within a host all had the right sign. Ten widths in GaN were within 11% on average, but their order was unreliable.", "cross_sections": "Missed badly. 30 of 44 got a value. The 16 that release under three times their relaxation energy were off by a median factor of 10, and by up to 10⁵. The other 14 were off by a median factor of about 6,000, and by up to 10¹⁰ or more, nearly all too low, as were all 7 at attractive centres.", "barriers": "Missed. The cross-sections' own had a value for only 11, which missed by 0.02 eV on average, or as much as their size. Of the 16 classical barriers on the curves, 8 were under 0.1 eV, and the rest were 0.12 to 2.3 eV. So a high barrier or a small cross-section here doesn't show that the real capture is slow."}, "known_error": "A random sample, of 69 levels of 25 defects, was repeated in HSE06 in a cell about twice as large, at one k-point. In gaps over 2 eV the levels moved by 0.3% of the gap on average, the relaxation energies by 1.5% of their mean and the barriers by 5% of theirs. In narrower gaps those were 1.3%, 7% and 27%, the last mostly in a few cases. Cross-sections typically moved under twofold, but at worst by over 10⁵ (in Ge). By the later, fuller set of those repeats, about one in nine distances between the minima, and one in seven Huang–Rhys factors, moved by 10% or more. Searching 26 crossings in all coordinates changed their barriers by about 20% of their mean, and lowered 5 by over 0.1 eV. In a small cell, VASP's HSE06 repeated 172 sums of the two relaxation energies to 0.3% of their mean in the wider gaps, and to 0.5% in the narrower. In one more it ended in another electronic state, and was 55% higher. A barrier that rests on an extended curve is rough. Searching 61 defects again, with three times the random moves, found a lower state at 7 of their 183 stable charges (4%).", "definitions": "Q is the mass-weighted distance along the straight line from the higher charge's minimum (x = 0) to the lower's (x = 1). A charge's relaxation energy is its energy at the other's structure above its own minimum. Its phonon energy is from the cell's curvature along Q about that minimum, and its Huang–Rhys factor counts the phonons in its relaxation. A barrier on the curves is the least classical energy at which the two states meet, with the carrier at its band's edge. Tunnelling or a crossing off the line can make a real activation energy far lower, and a repulsive centre's field adds to it. Marcus's is (released − λ)²/4λ, for the mean relaxation energy λ, where the two are within twofold. A capture is inverted if it releases more than the final charge's relaxation energy. Light's energies are vertical ones, between the level and that band's edge. They're given where they lie in the gap and both charges keep the carrier on the defect, and don't show that it glows. A width is at half height, for a Gaussian. It takes one vibration along the line for all those in the cell, and so is narrower than they would give wherever soft and stiff ones both take part. A cross-section is for direct capture by many phonons alone, into one final structure, and is the coefficient over √(3kT/m), with the density-of-states mass. It leaves out capture through excited or hydrogen-like states, other vibrations, Auger capture and light, so a real one can be far larger. The carrier is taken to be in its band, though many oxides trap holes by themselves. A host's atom between the sites, with an empty site beside it, has sometimes just swung aside by about 1 Å, with its bonds whole. A small v is a vacancy.", "notes_with_values_in_HSE06_unless_they_name_another_method": ["In this host HSE06 traps a hole with no defect, about 0.24 eV from its band's edge. So a defect binds one only by as much as its level is deeper than that.", "Some of these results are doubtful; see the notes after them."], "band_gap_eV": {"HSE06": 4.21, "DD-r²SCAN": 5.54, "HISS": 5.39, "r²SCAN": 3.02}, "level_above_valence_band_eV": {"HSE06": 3.04, "DD-r²SCAN": 3.86, "HISS": 3.75, "r²SCAN": 2.27}, "distance_between_the_minima_u½Å": {"HSE06": 2.21, "DD-r²SCAN": 2.16, "HISS": 2.12, "r²SCAN": 2.19}, "longest_move_of_an_atom_Å": {"HSE06": 0.12, "DD-r²SCAN": 0.12, "HISS": 0.11, "r²SCAN": 0.12}, "part_of_each_relaxation_energy_from_ions_beyond_the_cell_eV": 0.3, "states": [{"charge": 0, "net_spin_μB": 1, "structure_in_HSE06": "One C lies on a 4-fold site of O, with 3 Ga at 1.91 to 2.03 Å and 1 Zr at 2.22 Å. Those two atoms are 2.22 Å apart.", "relaxation_energy_eV": {"HSE06": 0.97, "DD-r²SCAN": 1.02, "HISS": 1.04, "r²SCAN": 0.9}, "phonon_energy_meV": {"HSE06": 34, "DD-r²SCAN": 36, "HISS": 37, "r²SCAN": 33}, "Huang_Rhys_factor": {"HSE06": 23.0, "DD-r²SCAN": 24.0, "HISS": 24.0, "r²SCAN": 22.0}}, {"charge": -1, "net_spin_μB": 0, "structure_in_HSE06": "One C lies on a 4-fold site of O, with 3 Ga at 1.87 to 1.98 Å and 1 Zr at 2.10 Å. Those two atoms are 2.10 Å apart.", "relaxation_energy_eV": {"HSE06": 0.98, "DD-r²SCAN": 1.03, "HISS": 1.06, "r²SCAN": 0.92}, "phonon_energy_meV": {"HSE06": 35, "DD-r²SCAN": 37, "HISS": 38, "r²SCAN": 33}, "Huang_Rhys_factor": {"HSE06": 24.0, "DD-r²SCAN": 24.0, "HISS": 24.0, "r²SCAN": 22.0}}], "electron_capture": {"reaction": "C_O–Zr_Ga(0) + e⁻ → C_O–Zr_Ga(-1)", "centre": "neutral", "energy_released_eV": {"HSE06": 1.17, "DD-r²SCAN": 1.68, "HISS": 1.64, "r²SCAN": 0.75}, "barrier_on_the_curves_eV": {"HSE06": 0.01, "HISS": 0.08, "r²SCAN": 0.01}, "Marcus's_barrier_eV": {"HSE06": 0.01, "DD-r²SCAN": 0.11, "HISS": 0.08, "r²SCAN": 0.01}, "emitted_light_eV": {"HSE06": 0.19, "DD-r²SCAN": 0.65, "HISS": 0.59}, "absorbed_light_that_frees_the_carrier_eV": {"HSE06": 2.14, "DD-r²SCAN": 2.7, "HISS": 2.69, "r²SCAN": 1.65}, "direct_multiphonon_cross_section_at_300_K_cm²": {"HSE06": 4e-15, "DD-r²SCAN": 3.8e-16, "HISS": 6e-16, "r²SCAN": 3.4e-15}, "its_range_among_the_hybrids_in_decades": 1.0, "in_HSE06": {"coupling_eV_per_u½Å": 0.028, "coupling_taken_at": "C_O–Zr_Ga(-1)", "Sommerfeld_factor_at_300_K": 1.0, "coefficient_at_300_K_cm³_per_s": 9e-08, "cross_section_cm²": {"150 K": 5.7e-15, "450 K": 3.1e-15}, "its_activation_energy_near_300_K_eV": -0.01}}, "hole_capture": {"reaction": "C_O–Zr_Ga(-1) + h⁺ → C_O–Zr_Ga(0)", "centre": "attractive", "energy_released_eV": {"HSE06": 3.04, "DD-r²SCAN": 3.86, "HISS": 3.75, "r²SCAN": 2.27}, "Marcus's_barrier_eV": {"HSE06": 1.1, "DD-r²SCAN": 1.97, "HISS": 1.73, "r²SCAN": 0.51}, "emitted_light_eV": {"HSE06": 2.07, "DD-r²SCAN": 2.85, "HISS": 2.7, "r²SCAN": 1.37}, "its_width_at_0_K_eV": {"HSE06": 0.5, "DD-r²SCAN": 0.52, "HISS": 0.53, "r²SCAN": 0.48}, "absorbed_light_that_frees_the_carrier_eV": {"HSE06": 4.02, "DD-r²SCAN": 4.89, "HISS": 4.8}, "doubts_on_the_cross_section": "In HSE06 the capture releases over three times its relaxation energy, where one vibration gives far too little, and other routes usually take over. An attractive centre often captures much faster through its hydrogen-like states.", "direct_multiphonon_cross_section_at_300_K_cm²": {"HSE06": 3.3e-24, "DD-r²SCAN": "under 1e-24", "HISS": "under 1e-24", "r²SCAN": 3.6e-19}, "in_HSE06": {"coupling_eV_per_u½Å": 0.0089, "coupling_taken_at": "C_O–Zr_Ga(0)", "Sommerfeld_factor_at_300_K": 28.0, "coefficient_at_300_K_cm³_per_s": 2e-17, "cross_section_cm²": {"150 K": "under 1e-24", "450 K": 6.3e-23}, "its_activation_energy_near_300_K_eV": 0.15}}, "agreement_between_methods": {"the_level_lies": {"in the gap's upper half": "HSE06, DD-r²SCAN, HISS and r²SCAN"}, "the_lower_barrier_on_the_curves_is": {"the electron's": "HSE06, DD-r²SCAN, HISS and r²SCAN"}, "the_electron's_capture_is": {"inverted": "HSE06, DD-r²SCAN and HISS", "not inverted": "r²SCAN"}, "the_hole's_capture_is": {"inverted": "HSE06, DD-r²SCAN, HISS and r²SCAN"}, "range_of_λ_among_the_hybrids_as_percent_of_its_mean": 7}, "atoms_in_HSE06": {"orbital_that_takes_the_carrier": "By Löwdin's projections at x = 0.5 and one k-point, which can make like atoms differ, it has 60% on C1 (mostly p) and 14% on Zr1 (mostly d), and 1% on the half of the atoms that is furthest from the defect.", "bonds_and_near_distances_that_change_most_Å_from_0_to_-1": ["Ga2–O4 2.314 → 2.491", "Zr1–C1 2.221 → 2.102", "O2–Zr1 2.058 → 2.161", "O1–Ga3 2.061 → 2.141", "O5–Zr1 2.222 → 2.291", "Ga2–O6 2.275 → 2.333"], "columns": "atom | place at x = 0, in Å from the defect's middle | move to x = 1, in Å | moments at x = 0 and 1, in μB | Bader charges likewise", "nearest_atoms": ["Zr1 | -0.09 -0.80 0.77 | -0.01 0.04 0.02 | 0.14 0.00 | 2.65 2.59", "C1 | 0.09 0.80 -0.77 | 0.00 -0.09 0.05 | 0.57 0.00 | -1.43 -1.76", "Ga1 | 1.52 0.66 -2.03 | -0.06 0.00 0.05 | 0.04 0.00 | 1.80 1.75", "Ga2 | -1.75 0.65 -1.50 | 0.10 0.06 -0.05 | 0.04 0.00 | 1.89 1.83", "O1 | -0.46 0.71 2.04 | -0.04 0.02 0.03 | 0.00 0.00 | -1.35 -1.35", "Ga3 | -0.01 2.21 0.69 | -0.01 -0.01 -0.10 | 0.04 0.00 | 1.92 1.87", "O2 | -0.36 -2.47 1.93 | 0.00 -0.08 0.02 | 0.03 0.00 | -1.34 -1.37", "O3 | 1.96 -0.86 1.07 | 0.01 -0.02 0.04 | 0.01 0.00 | -1.36 -1.36", "O4 | -2.05 -1.02 0.07 | 0.00 -0.08 0.04 | 0.00 0.00 | -1.38 -1.38", "O5 | 0.13 -2.43 -0.72 | 0.00 -0.05 0.02 | 0.01 0.00 | -1.37 -1.37", "O6 | -1.97 2.29 0.05 | -0.02 0.07 -0.01 | 0.02 0.00 | -1.34 -1.35"]}, "curves_in_HSE06": {"columns": "x | Q in u½Å | the cell's energy in eV above its own minimum, of C_O–Zr_Ga(0) | of C_O–Zr_Ga(-1). Brackets mark a point that the curve leaves out, as one charge's electrons are changing their state there or before it, and a dash one that wasn't obtained.", "points": ["-1.93 | -4.26 | 2.603 | (5.110)", "-1.42 | -3.14 | 1.403 | (3.732)", "-0.93 | -2.07 | 0.603 | 2.484", "-0.45 | -1.00 | 0.142 | 1.431", "0.00 | 0.00 | 0.000 | 0.684", "0.25 | 0.55 | 0.042 | 0.386", "0.50 | 1.11 | 0.169 | 0.172", "0.75 | 1.66 | 0.379 | 0.043", "1.00 | 2.21 | 0.671 | 0.000", "1.45 | 3.20 | 1.396 | 0.142", "1.92 | 4.25 | 2.435 | 0.603", "2.40 | 5.31 | 3.754 | 1.403", "2.90 | 6.42 | (5.333) | 2.604"]}, "host_crystal": {"primitive_cell_Å": ["0.0000 3.0398 0.0000", "-1.3888 0.0000 5.6410", "6.1283 -1.5199 0.0022"], "supercell_matrix": [[-2, -2, -1], [-4, 1, 0], [1, -1, -2]], "nearest_image_Å": 12.6, "means_over_directions_in_r²SCAN": {"optical_permittivity": 3.78, "static_permittivity": 11.0, "mean_longitudinal_optical_phonon_meV": 80}, "masses_of_one_band_and_valley_in_HSE06": {"electron": {"density_of_states": 0.27, "harmonic_mean": 0.27}, "hole": {"density_of_states": 3.7, "harmonic_mean": 3.6}}}, "notes_on_the_results": {"notes_with_values_in_HSE06_unless_they_name_another_method": ["C_O–Zr_Ga(0) is never the lowest charge (a negative U), by at least 0.21 eV: +1 and -1 are equal at 3.25 eV from the valence band's edge, though their lowest states and its own aren't all on one kind of site.", "In the search for starts this pair at 0 lay above its separated parts at every Fermi level, so there it isn't bound, and would last only while they can't move."]}, "run_times": ["HSE06 relaxation and search for lower electronic states in our DFT code, 3 runs (170 atoms): 30 to 31 s each on one H100.", "HSE06 in our DFT code: both charges' relaxations, the points of both curves, and the searches for lower electronic states (170 atoms): 271 s on one H100.", "HSE06 relaxation of the perfect supercell, and band edges in the primitive cell, in our DFT code (170 atoms): 19 s on one H200.", "HSE06 electron–phonon couplings with the band edges in our DFT code (170 atoms): 164 s on one H100.", "DD-r²SCAN in our DFT code: both charges' relaxations, the points of both curves, and the searches for lower electronic states (170 atoms): 283 s on one H100.", "DD-r²SCAN relaxation of the perfect supercell, and band edges in the primitive cell, in our DFT code (170 atoms): 17 s on one H200.", "HISS in our DFT code: both charges' relaxations, the points of both curves, and the searches for lower electronic states (170 atoms): 288 s on one H100.", "HISS relaxation of the perfect supercell, and band edges in the primitive cell, in our DFT code (170 atoms): 51 s on one H200.", "r²SCAN in our DFT code: both charges' relaxations, the points of both curves, and the searches for lower electronic states (170 atoms): 1,057 s on 32 vCPUs (AMD EPYC 9755).", "r²SCAN relaxation of the perfect supercell, and band edges in the primitive cell, in our DFT code (170 atoms): 20 s on 32 vCPUs (AMD EPYC)."]}